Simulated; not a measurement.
{"subject": "A step of wet etching: the Ge–O bond of Ge(SiH₃)₃–OH, attacked in water by HCl, with 3 further water molecules", "context": "The cluster is a free molecule that stands for one site of SiGe, with no lattice to hold it. The etchant is met in hydrochloric acid and the SC-2 clean. Clusters and etchants are crossed systematically, so this needn't be a workable etch, and one step's rate isn't a film's etch rate.", "cluster_smiles": "[SiH3][Ge:1]([SiH3])([SiH3])[OH:2]", "etchant_smiles": "[ClH:3]", "numbered_atoms": "1 is the centre, 2 leaves it, and 3 or an atom like it attacks. Protons on N, O, S and halogens are free to move, so the names are of the starting forms.", "total_charge": 0, "method": {"search": "A learned potential (OrbMol-v2), with a correction for the solvent that we fitted to DFT, searched at random for the complexes, intermediates and saddles, with protons passing directly or by way of the other molecules. It kept only paths on which the named etchant breaks the named bond, though a water may bind the centre too, and which leave the cluster's other bonds whole. So an attack by another of the molecules, on another bond or on a capping group may be faster. Most of that search ran on a quicker network that we taught to copy the potential, which then refined the lowest. All structures are closed shells, so no path by way of radicals, or of the solid's own electrons and holes, was searched.", "structures_and_vibrations": "B3LYP-D4 in PySCF, in a C-PCM continuum of water with SMD's radii (but at least 2 Å for metals), then converged the lowest candidates, followed each saddle downhill to both its ends by relaxations in short steps, and gave the vibrations, by differences of its forces. Its basis is def2-SVP on H to F, and def2-TZVP on heavier atoms without the main groups' f functions, with diffuse functions on N, chalcogens and halogens. Every structure, vibration and energy here is from DFT or beyond. ", "energies": "Final energies are single points by PySCF, in the def2-TZVPD basis with density fitting, in SMD's continuum of water at 25 °C, with SMD18's radii for Br and I and at least 2 Å for each metal. Elements past Kr have def2's scalar-relativistic core potentials, and there is no other relativity, no spin–orbit coupling and no counterpoise correction. The second continuum is C-PCM, with 1.2 times the van der Waals radii (1.32 Å for H, and at least 2.4 Å for metals) and no surface tensions. The values in a vacuum are on the same structures. There most ions with two or more negative charges don't bind their last electrons, which only the basis holds in. CCSD(T) is a composite estimate of its basis limit in a vacuum, with ωB97M-V's solvation energy added: Hartree–Fock in quadruple zeta, MP2's correlation extrapolated from triple and quadruple zeta (both by PySCF), and Psi4's DLPNO-CCSD(T) less its local MP2 in triple zeta, with its normal cut-offs, but for a tight one on pairs and looser ones on triples. The bases are jun-cc-pV(n+d)Z for H, B to F and Al to Cl, cc-pwCVnZ for the d block, and aug-cc-pwCVnZ less its highest diffuse shell for the heavier p block, with core potentials from Cu on. The d block's outer cores and the heavier p block's d shells are correlated, and other cores are frozen. On 14 small reactions of ours, the local approximation was 0.014 eV (0.6% of their mean size) from canonical CCSD(T) on average, and at most 0.04 eV (3%), and bound every complex a little too weakly.", "charges_and_bond_orders": "Charges, Wiberg's bond orders (both in intrinsic atomic orbitals) and frontier levels are ωB97M-V's in SMD. Atoms are numbered by their lines in that point's own structure, and angles are in degrees.", "free_energies": "A free energy adds to each method's energy the zero-point and thermal terms of a rigid rotor and harmonic oscillator, with Grimme's free-rotor entropy for soft modes, at 1 mol/L. Each state is the lowest arrangement that was found for it, with no symmetry number or entropy of conformers, so values are for one bond. Changes of conformer and of hydrogen bonds, the moves of protons away from an intermediate's centre or within the reactants' and products' complexes, and a metal's uptake of water are all taken to be fast.", "barriers_and_rates": "The barrier is the largest rise in free energy along the path, from the separate reactants, their complex, or any intermediate that is reached before that rise's top. B3LYP-D4, with estimated thermal terms, judges which minima off the path are so reached. But where such a minimum seemed deep enough to raise the barrier, and its way in lay within about 30 kJ/mol of that top, ωB97M-V at 25 °C settles it for all methods. Every method's barrier is along the path that is lowest by ωB97M-V, which needn't be its own lowest. Rates are Eyring's, with no tunnelling or recrossing. The continuum is that of pure water at 25 °C at every temperature, which is a rough stand-in for a hot or concentrated bath, and its own entropy is counted in the energy. Bringing molecules together costs a gas's entropy here, so a barrier from the separate reactants probably grows too fast with temperature, by roughly 15 kJ/mol in 100 K, and these rates give no reliable activation energy."}, "known_errors": "These calculations missed their check against measurements, in every method. On 31 measured rates of molecules in water, ωB97M-V's barriers are 13 kJ/mol (17%) off on average, which is over a hundredfold in rate. It orders 49 of 53 clearly different pairs of molecules' rates rightly, but its differences are about as far off as the measured ones are large. Against 19 etch rates of Si, Ge and their compounds, each taken as one site's barrier, it's 27 kJ/mol (30%) off, and orders only 16 of 21 clear pairs rightly, so it doesn't predict selectivities. Its 22 activation energies are 30 kJ/mol (51%) too low on average. No molecule tested an oxidation, fluoride's attack on Si, or any bond of Si or Ge but Si–O, and nothing tested HfO₂, ZrO₂, a low-k film or any III–V compound but AlN. In our own tests, three new searches in place of the one, with an earlier and less thorough way of following them up, moved 102 barriers by 4 kJ/mol (6%) on average, 13 of them by over 10, and by at most 26. Converging and vibrating the structures again in a triple-zeta basis on every atom moved 21 smaller cases' barriers by 1.2 kJ/mol (1.4%) on average, and by at most 4. The forces leave out the grid's response. Adding it, on a finer grid, moved 34 structures' free energies by 0.3 kJ/mol on average (0.4% of a typical barrier), and by at most 3.", "separate_reactants": {"about": "The zero of every level is the cluster alone at 1 mol/L, and the etchant together with its waters at 1 mol/L, each in the continuum. That leaves out the coming together of Cl⁻ and H₃O⁺ from a dilute bath, whose free energy is +22 kJ/mol by ωB97M-V at 1 mol/L, from three waters round each.", "cluster": {"centre": "Ge2", "centre's_charge": 0.33, "centre's_neighbours": [{"atoms": "Ge2–O1", "group": "OH, which leaves", "length_ang": 1.852, "bond_order": 0.73, "charge": -0.89, "hydrogen_bonds_accepted": 0}, {"atoms": "Ge2–Si3", "group": "SiH₃", "length_ang": 2.396, "bond_order": 0.97, "charge": 0.44, "angle_from_the_leaving_atom": 102}, {"atoms": "Ge2–Si4", "group": "SiH₃", "length_ang": 2.404, "bond_order": 0.96, "charge": 0.42, "angle_from_the_leaving_atom": 107}, {"atoms": "Ge2–Si5", "group": "SiH₃", "length_ang": 2.404, "bond_order": 0.96, "charge": 0.42, "angle_from_the_leaving_atom": 107}], "highest_filled_eV": -9.252, "lowest_empty_eV": 0.746}, "etchant_with_its_waters": {"molecules": "Cl⁻ + H₃O⁺ + 2 H₂O", "highest_filled_eV": -9.665}}, "mechanism": "associative: the centre takes a new group, and the bond breaks afterwards", "lowest_path_found": [{"point": "the reactants' complex", "molecules": "GeSi₃H₁₁O⁺ + Cl⁻ + 3 H₂O", "free_energy_at_25_C_kJ_per_mol": {"ωB97M-V": 8.3, "PBE0-D3(BJ)": 6.9, "r²SCAN-D4": 11.9, "LC-ωPBE-D3(BJ)": 8.2, "ωB97M-V in C-PCM": 5.0}, "energy_without_thermal_terms_by_ωB97M-V_kJ_per_mol": -44.9, "centre": "Ge2", "centre's_charge": 0.27, "centre's_neighbours": [{"atoms": "Ge2–O5", "group": "OH₂, which leaves", "length_ang": 1.927, "bond_order": 0.6, "charge": -0.69, "hydrogen_bonds_accepted": 0}, {"atoms": "Ge2–Si1", "group": "SiH₃", "length_ang": 2.402, "bond_order": 0.97, "charge": 0.47, "angle_from_the_leaving_atom": 101}, {"atoms": "Ge2–Si3", "group": "SiH₃", "length_ang": 2.401, "bond_order": 0.97, "charge": 0.47, "angle_from_the_leaving_atom": 102}, {"atoms": "Ge2–Si4", "group": "SiH₃", "length_ang": 2.404, "bond_order": 0.97, "charge": 0.45, "angle_from_the_leaving_atom": 105}]}, {"point": "saddle 1", "what": "Between the two ends of its descents, Ge2–Cl6 forms.", "unstable_mode_per_cm": "34i", "that_mode_mostly_changes": ["Ge2–Cl6"], "free_energy_at_25_C_kJ_per_mol": {"ωB97M-V": 17.5, "PBE0-D3(BJ)": 29.1, "r²SCAN-D4": 32.9, "LC-ωPBE-D3(BJ)": 24.4, "ωB97M-V in C-PCM": 15.5}, "energy_without_thermal_terms_by_ωB97M-V_kJ_per_mol": -42.1, "centre": "Ge2", "centre's_charge": 0.24, "centre's_neighbours": [{"atoms": "Ge2–O5", "group": "OH₂, which leaves", "length_ang": 2.006, "bond_order": 0.5, "charge": -0.69, "hydrogen_bonds_accepted": 0}, {"atoms": "Ge2–Si1", "group": "SiH₃", "length_ang": 2.392, "bond_order": 0.97, "charge": 0.48, "angle_from_the_leaving_atom": 96}, {"atoms": "Ge2–Si3", "group": "SiH₃", "length_ang": 2.413, "bond_order": 0.97, "charge": 0.44, "angle_from_the_leaving_atom": 100}, {"atoms": "Ge2–Si4", "group": "SiH₃", "length_ang": 2.395, "bond_order": 0.96, "charge": 0.47, "angle_from_the_leaving_atom": 100}, {"atoms": "Ge2–Cl6", "group": "Cl", "length_ang": 3.145, "bond_order": 0.11, "charge": -0.77, "hydrogen_bonds_accepted": 1, "angle_from_the_leaving_atom": 147}]}, {"point": "intermediate 1", "what": "an adduct", "molecules": "GeSi₃H₁₁OCl + 3 H₂O", "free_energy_at_25_C_kJ_per_mol": {"ωB97M-V": -20.6, "PBE0-D3(BJ)": -10.6, "r²SCAN-D4": -5.2, "LC-ωPBE-D3(BJ)": -14.2, "ωB97M-V in C-PCM": -24.0}, "energy_without_thermal_terms_by_ωB97M-V_kJ_per_mol": -71.9, "centre": "Ge2", "centre's_charge": 0.14, "centre's_neighbours": [{"atoms": "Ge2–O5", "group": "OH₂, which leaves", "length_ang": 2.508, "bond_order": 0.16, "charge": -0.77, "hydrogen_bonds_accepted": 0}, {"atoms": "Ge2–Si1", "group": "SiH₃", "length_ang": 2.389, "bond_order": 0.97, "charge": 0.47, "angle_from_the_leaving_atom": 85}, {"atoms": "Ge2–Si3", "group": "SiH₃", "length_ang": 2.389, "bond_order": 0.97, "charge": 0.47, "angle_from_the_leaving_atom": 85}, {"atoms": "Ge2–Si4", "group": "SiH₃", "length_ang": 2.395, "bond_order": 0.97, "charge": 0.47, "angle_from_the_leaving_atom": 84}, {"atoms": "Ge2–Cl6", "group": "Cl", "length_ang": 2.381, "bond_order": 0.61, "charge": -0.52, "hydrogen_bonds_accepted": 0, "angle_from_the_leaving_atom": 177}]}, {"point": "held point 1", "what": "No lower saddle was found for this part, in which Ge2–O5 breaks. In its place this is the structure relaxed with Ge2–O5 held apart, from which DFT falls to the bonded side when it's let go.", "force_left_on_that_bond_eV_per_ang": 0.07, "free_energy_at_25_C_kJ_per_mol": {"ωB97M-V": -12.2, "PBE0-D3(BJ)": -0.8, "r²SCAN-D4": 4.4, "LC-ωPBE-D3(BJ)": -7.0, "ωB97M-V in C-PCM": -13.8}, "energy_without_thermal_terms_by_ωB97M-V_kJ_per_mol": -63.9, "centre": "Ge2", "centre's_charge": 0.11, "centre's_neighbours": [{"atoms": "Ge2–O5", "group": "OH₂, which leaves", "length_ang": 3.458, "bond_order": 0, "charge": -0.84, "hydrogen_bonds_accepted": 0}, {"atoms": "Ge2–Si1", "group": "SiH₃", "length_ang": 2.396, "bond_order": 0.97, "charge": 0.46, "angle_from_the_leaving_atom": 90}, {"atoms": "Ge2–Si3", "group": "SiH₃", "length_ang": 2.397, "bond_order": 0.97, "charge": 0.47, "angle_from_the_leaving_atom": 79}, {"atoms": "Ge2–Si4", "group": "SiH₃", "length_ang": 2.403, "bond_order": 0.96, "charge": 0.47, "angle_from_the_leaving_atom": 67}, {"atoms": "Ge2–Cl6", "group": "Cl", "length_ang": 2.277, "bond_order": 0.77, "charge": -0.42, "hydrogen_bonds_accepted": 0, "angle_from_the_leaving_atom": 168}]}, {"point": "the products' complex", "molecules": "GeSi₃H₉Cl + 4 H₂O", "free_energy_at_25_C_kJ_per_mol": {"ωB97M-V": -22.9, "PBE0-D3(BJ)": -15.2, "r²SCAN-D4": -9.2, "LC-ωPBE-D3(BJ)": -19.6, "ωB97M-V in C-PCM": -25.9}, "energy_without_thermal_terms_by_ωB97M-V_kJ_per_mol": -75.6, "centre": "Ge2", "centre's_charge": 0.12, "centre's_neighbours": [{"atoms": "Ge2–O5", "group": "OH₂, which leaves", "length_ang": 2.771, "bond_order": 0.08, "charge": -0.74, "hydrogen_bonds_accepted": 1}, {"atoms": "Ge2–Si1", "group": "SiH₃", "length_ang": 2.396, "bond_order": 0.96, "charge": 0.47}, {"atoms": "Ge2–Si3", "group": "SiH₃", "length_ang": 2.395, "bond_order": 0.96, "charge": 0.47}, {"atoms": "Ge2–Si4", "group": "SiH₃", "length_ang": 2.394, "bond_order": 0.97, "charge": 0.46}, {"atoms": "Ge2–Cl6", "group": "Cl", "length_ang": 2.308, "bond_order": 0.71, "charge": -0.46, "hydrogen_bonds_accepted": 0}]}], "barrier": {"at_25_C_kJ_per_mol": {"ωB97M-V": 17.5, "PBE0-D3(BJ)": 29.1, "r²SCAN-D4": 32.9, "LC-ωPBE-D3(BJ)": 24.4, "ωB97M-V in C-PCM": 15.5}, "range_over_the_methods_kJ_per_mol": 17.4, "that_range_as_percent_of_ωB97M-V's_barrier": 99, "by_ωB97M-V_it_runs": "from the separate reactants to saddle 1", "its_parts_by_ωB97M-V_kJ_per_mol": {"energy_in_a_vacuum": -69.7, "the_continuum": 27.6, "zero_point_energy": 9.6, "thermal_enthalpy": 3.6, "minus_T_times_entropy": 46.3}, "the_same_rise_by_the_structures'_B3LYP-D4_kJ_per_mol": 26.0}, "rates": [{"celsius": 25, "barrier_by_ωB97M-V_kJ_per_mol": 17.5, "log10_of_the_rate_per_second_with_1_mol_per_L_of_etchant_with_its_parts_together": {"ωB97M-V": 9.7, "PBE0-D3(BJ)": 7.7, "r²SCAN-D4": 7.0, "LC-ωPBE-D3(BJ)": 8.5, "ωB97M-V in C-PCM": 10.1}}, {"celsius": 80, "barrier_by_ωB97M-V_kJ_per_mol": 26.5, "log10_of_the_rate_per_second_with_1_mol_per_L_of_etchant_with_its_parts_together": {"ωB97M-V": 8.9, "PBE0-D3(BJ)": 7.2, "r²SCAN-D4": 6.7, "LC-ωPBE-D3(BJ)": 7.9, "ωB97M-V in C-PCM": 9.2}}], "another_path": {"mechanism": "direct: no adduct of the new group was found to lie on the path", "points": ["the reactants' complex", {"point": "saddle 2", "what": "Between the two ends of its descents, Ge2–Cl6 forms, Ge2–O5 breaks, H23 moves from O8 to O5 and H25 moves from O9 to O8.", "unstable_mode_per_cm": "455i", "that_mode_mostly_changes": ["O8–H25", "O9–H25"], "free_energy_at_25_C_kJ_per_mol": {"ωB97M-V": 21.3, "PBE0-D3(BJ)": 23.8, "r²SCAN-D4": 23.7, "LC-ωPBE-D3(BJ)": 22.4, "ωB97M-V in C-PCM": 19.5}, "energy_without_thermal_terms_by_ωB97M-V_kJ_per_mol": -35.4, "centre": "Ge2", "centre's_charge": 0.25, "centre's_neighbours": [{"atoms": "Ge2–O5", "group": "OH, which leaves", "length_ang": 1.951, "bond_order": 0.55, "charge": -0.8, "hydrogen_bonds_accepted": 2}, {"atoms": "Ge2–Si1", "group": "SiH₃", "length_ang": 2.388, "bond_order": 0.97, "charge": 0.45, "angle_from_the_leaving_atom": 102}, {"atoms": "Ge2–Si3", "group": "SiH₃", "length_ang": 2.388, "bond_order": 0.97, "charge": 0.45, "angle_from_the_leaving_atom": 102}, {"atoms": "Ge2–Si4", "group": "SiH₃", "length_ang": 2.388, "bond_order": 0.98, "charge": 0.45, "angle_from_the_leaving_atom": 99}, {"atoms": "Ge2–Cl6", "group": "Cl", "length_ang": 2.897, "bond_order": 0.19, "charge": -0.76, "hydrogen_bonds_accepted": 0, "angle_from_the_leaving_atom": 178}], "other_changing_bonds": [{"atoms": "O5–H23", "length_ang": 1.565, "bond_order": 0.18}, {"atoms": "O8–H23", "length_ang": 1.022, "bond_order": 0.67}, {"atoms": "O8–H25", "length_ang": 1.258, "bond_order": 0.38}, {"atoms": "O9–H25", "length_ang": 1.166, "bond_order": 0.46}]}, "the products' complex"], "barrier_at_25_C_kJ_per_mol": {"ωB97M-V": 21.3, "PBE0-D3(BJ)": 23.8, "r²SCAN-D4": 23.7, "LC-ωPBE-D3(BJ)": 22.4, "ωB97M-V in C-PCM": 19.5}}, "net_reaction": {"about": "That bond's reaction with the neutral reagent, between separate molecules in the continuum with no explicit water, each at 1 mol/L but for water, which is pure. Against eight measured equilibria, ωB97M-V's net reactions are 28 kJ/mol (109%) too favourable for the four in which HF replaces a borate's OH, and 6 (47%) off on average for the rest.", "smiles": "Cl + [OH][Ge]([SiH3])([SiH3])[SiH3] >> O + [SiH3][Ge]([SiH3])([SiH3])[Cl]", "free_energy_at_25_C_kJ_per_mol": {"ωB97M-V": -62.6, "PBE0-D3(BJ)": -66.0, "r²SCAN-D4": -59.9, "LC-ωPBE-D3(BJ)": -60.7, "CCSD(T)": -64.9, "ωB97M-V in C-PCM": -59.2}, "energy_without_thermal_terms_by_ωB97M-V_kJ_per_mol": -77.8}, "other_saddles_or_held_points": {"about": "These are the structures' own B3LYP-D4 energies, with no thermal terms, above the reactants' complex. None is on the paths above.", "list": [{"between": ["the reactants' complex", "an adduct"], "is_a_saddle": false, "energy_kJ_per_mol": 22.6, "changing_bonds_ang": ["Ge–O 3.46"]}, {"between": ["intermediate 1", "an adduct"], "is_a_saddle": true, "energy_kJ_per_mol": 25.5, "changing_bonds_ang": ["Ge–Cl 3.51", "Ge–O 3.27"]}]}, "starts_in_the_search": 10400, "series": ["Ge–OH, with H or SiH₃ on the centre, in which what changes is the number of SiH₃ groups on the centre", "Ge(SiH₃)₃–OH with each etchant"], "structures_ang": {"the separate cluster": ["O 1.787 0.954 -0.810", "Ge 0.280 0.121 -0.129", "Si 0.754 -2.191 -0.544", "Si 0.159 0.656 2.212", "Si -1.613 0.937 -1.366", "H 1.730 1.917 -0.717", "H 2.006 -2.586 0.151", "H -0.370 -3.017 -0.034", "H 0.911 -2.425 -2.002", "H 1.381 0.179 2.909", "H 0.044 2.127 2.390", "H -1.032 0.000 2.812", "H -1.741 2.407 -1.185", "H -2.851 0.278 -0.875", "H -1.443 0.642 -2.812"], "the reactants' complex": ["Si -2.101 -1.514 -2.227", "Ge -0.207 -0.289 -1.402", "Si 1.840 -0.645 -2.603", "Si -0.665 1.984 -0.764", "O 0.124 -1.205 0.261", "Cl -1.155 1.219 3.891", "O 2.284 -0.494 1.371", "O -1.828 -0.994 1.885", "O 1.646 1.754 2.686", "H -2.520 -0.901 -3.512", "H -1.722 -2.932 -2.438", "H -3.205 -1.426 -1.239", "H 2.163 -2.093 -2.599", "H 2.940 0.125 -1.974", "H 1.623 -0.175 -3.994", "H -1.834 2.014 0.148", "H -0.966 2.751 -1.999", "H 0.521 2.562 -0.087", "H -0.653 -1.123 0.935", "H 0.738 1.618 3.062", "H 1.004 -0.937 0.743", "H 2.607 -1.136 2.022", "H -1.646 -0.257 2.531", "H -2.610 -0.710 1.385", "H 2.081 0.337 1.885", "H 1.541 2.465 2.035"], "saddle 1": ["Si 2.330 1.080 0.508", "Ge 0.284 0.468 -0.570", "Si 0.571 0.614 -2.962", "Si -2.036 0.727 -0.034", "O 0.496 -1.510 -0.313", "Cl -0.117 3.273 0.792", "O -1.228 -2.961 -1.627", "O -0.193 1.068 3.166", "O 0.222 -1.547 2.292", "H 2.880 2.269 -0.182", "H 3.257 -0.062 0.266", "H 2.231 1.301 1.964", "H 0.532 2.044 -3.357", "H -0.521 -0.117 -3.655", "H 1.879 0.029 -3.351", "H -2.687 -0.538 -0.485", "H -2.581 1.832 -0.857", "H -2.338 0.920 1.398", "H 0.395 -1.673 0.680", "H -0.170 -2.090 -0.810", "H -0.963 -3.067 -2.556", "H -2.063 -2.466 -1.663", "H -0.174 1.767 2.473", "H -1.095 1.106 3.519", "H 0.082 -0.614 2.593", "H 1.008 -1.853 2.769"], "intermediate 1": ["Si -2.694 1.622 -0.091", "Ge -0.407 1.575 -0.781", "Si 0.126 1.091 -3.059", "Si 1.302 1.341 0.880", "O -0.608 -0.912 -0.529", "Cl -0.294 3.933 -1.097", "O -0.971 -1.637 2.139", "O 1.632 -2.640 1.869", "O 1.781 -2.245 -0.848", "H -3.514 2.170 -1.203", "H -2.813 2.525 1.083", "H -3.202 0.277 0.275", "H -0.931 1.669 -3.929", "H 0.231 -0.366 -3.317", "H 1.423 1.739 -3.384", "H 0.740 0.695 2.093", "H 1.844 2.673 1.247", "H 2.403 0.498 0.348", "H 0.238 -1.381 -0.731", "H -0.820 -1.172 0.394", "H -1.053 -0.870 2.728", "H -1.680 -2.243 2.408", "H 2.226 -2.060 2.370", "H 0.730 -2.290 2.045", "H 2.471 -1.591 -1.039", "H 1.840 -2.400 0.127"], "held point 1": ["Si 1.273 -1.529 0.950", "Ge 1.975 0.573 0.038", "Si 1.307 2.568 1.187", "Si 1.937 0.669 -2.363", "O -1.191 1.058 -1.264", "Cl 4.194 0.535 0.546", "O -2.008 -1.597 -1.790", "O -1.330 0.536 1.495", "O -2.818 -1.759 0.901", "H 2.312 -2.531 0.596", "H 1.174 -1.439 2.428", "H -0.022 -1.953 0.373", "H 1.207 2.295 2.642", "H 0.017 3.086 0.676", "H 2.365 3.586 0.958", "H 1.045 -0.383 -2.906", "H 3.319 0.426 -2.853", "H 1.491 2.005 -2.829", "H -1.439 0.157 -1.562", "H -1.853 1.161 2.018", "H -1.225 -2.159 -1.893", "H -2.296 -1.740 -0.861", "H -1.901 -0.258 1.397", "H -1.235 0.987 -0.286", "H -3.779 -1.738 1.035", "H -2.518 -2.556 1.366"], "the products' complex": ["Si -2.748 1.309 -0.109", "Ge -0.459 1.843 -0.572", "Si 0.347 1.352 -2.774", "Si 1.088 1.523 1.227", "O -0.548 -0.925 -0.676", "Cl -0.482 4.151 -0.545", "O -1.026 -1.891 1.863", "O 1.516 -2.954 1.874", "O 1.906 -2.061 -0.693", "H -3.273 0.388 -1.147", "H -3.562 2.551 -0.100", "H -2.847 0.654 1.220", "H 0.653 2.613 -3.495", "H -0.684 0.597 -3.528", "H 1.582 0.534 -2.681", "H 0.483 2.066 2.470", "H 2.326 2.284 0.920", "H 1.427 0.095 1.427", "H 0.356 -1.332 -0.765", "H -1.086 -1.329 -1.374", "H -0.956 -1.505 0.957", "H -1.163 -1.131 2.448", "H 2.064 -2.509 2.538", "H 0.612 -2.569 1.984", "H 2.591 -1.375 -0.712", "H 1.883 -2.380 0.244"], "saddle 2": ["Si -1.225 2.417 1.626", "Ge -1.177 0.352 0.429", "Si -2.659 -1.370 1.164", "Si -0.846 0.519 -1.929", "O 0.566 -0.362 0.936", "Cl -3.731 1.421 -0.424", "O 2.664 1.037 -0.023", "O 1.508 -2.343 -0.420", "O 3.274 -1.034 -1.428", "H 0.016 2.551 2.442", "H -2.385 2.480 2.549", "H -1.277 3.568 0.689", "H -3.380 -1.973 0.015", "H -1.877 -2.453 1.829", "H -3.643 -0.852 2.148", "H -0.969 1.930 -2.373", "H 0.515 0.042 -2.299", "H -1.833 -0.318 -2.656", "H 0.632 -0.515 1.892", "H 1.864 0.613 0.393", "H 2.322 1.781 -0.543", "H 4.149 -1.375 -1.173", "H 1.064 -1.621 0.151", "H 0.850 -2.620 -1.079", "H 2.446 -1.725 -0.987", "H 3.132 -0.150 -0.930"]}, "run_times": ["search by a learned potential (OrbMol-v2) plus a model of solvation (26 atoms): 1,110 s on 32 vCPUs (AMD EPYC).", "convergence of saddles, with the descents to their ends, by B3LYP-D4 in C-PCM water, in PySCF, 7 runs (26 atoms): 309 to 1,148 s each on 8 vCPUs (AMD EPYC, Intel Xeon).", "relaxation of the lowest candidates by B3LYP-D4 in C-PCM water, in PySCF, 4 runs (14 to 26 atoms): 33 to 551 s each on 8 vCPUs (AMD EPYC).", "vibrations by B3LYP-D4 in C-PCM water, in PySCF, 8 runs (14 to 26 atoms): 193 to 1,042 s each on 16 vCPUs (AMD EPYC, Intel Xeon).", "def2-TZVPD single points in PySCF, in four functionals in SMD water, and in ωB97M-V also in C-PCM and a vacuum, 14 runs (2 to 26 atoms): 9 to 1,021 s each on 4 vCPUs (AMD EPYC).", "search by a learned potential (OrbMol-v2) plus a model of solvation, 3 runs (11 to 15 atoms): 17 to 124 s each on 16 vCPUs (AMD EPYC).", "relaxation of the lowest candidates by B3LYP-D4 in C-PCM water, in PySCF, 4 runs (2 to 15 atoms): 16 to 324 s each on 4 vCPUs (AMD EPYC).", "vibrations by B3LYP-D4 in C-PCM water, in PySCF, 3 runs (2 to 11 atoms): 7 to 170 s each on 4 vCPUs (AMD EPYC).", "search by a learned potential (OrbMol-v2) plus a model of solvation, 2 runs (2 to 3 atoms): 9 to 10 s each on 4 vCPUs (AMD EPYC)."]}